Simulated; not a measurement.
{"compound": "Ru(C12H13)(C5H5)", "formula": "C17H18Ru", "g_per_mol": 323.4, "ligands_with_charges_guessed_from_their_bond_lengths": {"C12H13": "C1=CC(CCc2ccc[cH-]2)=CC1, bound by 5 C in the start", "C5H5": "c1cc[cH-]c1, bound by 5 C in the start"}, "crystal": "This packing is hypothetical. The start is the measured structure of Fe(C12H13)(C5H5) (at 150 K, David E. Herbert et al., 2008, doi:10.1021/ja077334+; COD 4111375), with its Fe replaced by Ru. A real crystal of the compound, if there is one, may pack or join in another way, which would probably make it less volatile. Some of its sites were disordered, and only one of each was kept. As it's used here, it's in P2_1/c and is made of molecules, with 4 C17H18Ru in a primitive cell.", "method": "Plane-wave PAW DFT in VASP 6.6.1, at 520 eV, without spin–orbit coupling. rev-vdW-DF2 relaxed the crystal, with its cell and in its starting symmetry unless a mode at Γ proved clearly unstable, and the free molecule. r²SCAN-D4, r²SCAN+rVV10 and, in all but the dearest crystals, PBE0-D4 are single points on those structures. The compound is taken to stay this crystal and to evaporate whole: melting, other crystal forms, the loss of a ligand and decomposition weren't calculated, so a value doesn't show that it can be sublimed. Each molecule is in a cube that keeps it over 9 Å from its images, with a dipole correction. The crystal's k-mesh is 2×2×1 for its energies, in a primitive cell of 7.5×10.2×16.8 Å, and repeats over at least 10.5 Å for its relaxation. PBE0's exact exchange is cut off at 7 Å in both phases. No larger or smaller molecule was tried in the vapour. Its vibrations weren't calculated, so it has no vapour pressure, and the crystal's stability is untested.", "known_errors": ["In a check against measurements, rev-vdW-DF2 met our marks for enthalpies and temperatures, but missed our mark for changes between like compounds. They're mostly halides, carbonyls, cyclopentadienyls and β-diketonates, with no amide or alkoxide. Some vibrations, single points and gases' shapes were redone after its first scores.", "On 69 measured crystals the enthalpy's mean error was 13% in rev-vdW-DF2, 13% in r²SCAN-D4, 19% in r²SCAN+rVV10 and 11% in PBE0-D4, with biases of +8%, +3%, +17% and +3%. Part of that is the measurements', as two of one compound differ by 13% on average, in the 39 that have several. In rev-vdW-DF2 the change between 92 like pairs was off by 14 kJ/mol (81% of its mean size), with the right sign in 40 of the 53 changes of 10 kJ/mol or more.", "On 29, the kelvins at which a measured pressure is reached were off by 8%, 12%, 8% and 12%, in that order of methods, and the pressures by a mean 1.0, 1.6, 1.0 and 1.7 powers of ten. For the 16 metal-organics, hypothetical packings included, log10 of the calculated pressure over the measured one averaged +1.2, +1.9, +0.1 and +2.4, and 9 M(acac)3's entropies of sublimation were 12 to 20% too high, which r²SCAN+rVV10's high enthalpies offset.", "Hypothetical packings were off by 24% in 25 enthalpies and 15% in 6 temperatures, in rev-vdW-DF2. The worst temperature, ZrBr4's, was off by -44%.", "A second DFT program, our DFT code, repeated 44 early crystals' static energies on the same structures. It differed by a mean 1.5% in r²SCAN+rVV10, but was always lower in rev-vdW-DF2: by 4 to 7% for compounds with carbon, and by up to 18% for halides.", "In small crystals, 680 eV (six tested) or finer grids (five) moved the static energies by 0.6% at most. Another 3 Å on the least vacuum and the mesh's least repeat (eleven) moved them by up to 0.3%, or 2% in SbI3. A larger cell for the vibrations moved six crystals' entropies by up to 1.6%, and their lowest optical modes by up to 7%, but in 39 whose first cell had forces of over 0.04 eV/Å it moved the entropy by up to 6%, and in 17 of those a low mode by 10 to 58%. ", "For a random 30 early molecules of over 35 atoms, a longer search of the gas's shapes, from another seed, gained at most 0.6 kJ/mol (0.3% of the static energy). "], "spin": {"net_unpaired_electrons": "0", "about": "No other spin of the crystal's own molecule was calculated."}, "sublimation": [{"change": "Ru(C12H13)(C5H5), crystal → Ru(C12H13)(C5H5), gas", "static_energy_kJ_per_mol": {"rev-vdW-DF2": 130.3, "r²SCAN-D4": 121.0, "r²SCAN+rVV10": 138.5, "PBE0-D4": 115.9, "range": "22.6 kJ/mol, 18% of their mean size"}, "enthalpy_at_298_K_kJ_per_mol_guessed_as_2RT_less": {"rev-vdW-DF2": 125.4, "r²SCAN-D4": 116.0, "r²SCAN+rVV10": 133.6, "PBE0-D4": 110.9, "range": "22.7 kJ/mol, 19% of their mean size"}}], "parts_of_the_first_static_energy_kJ_per_mol": {"parting_the_rigid_molecules_in_rev-vdW-DF2": 133.6, "their_relaxing_in_the_gas_in_rev-vdW-DF2": -3.3, "the_D4_term_of_r²SCAN-D4": 73.1, "the_D4_term_of_PBE0-D4": 121.2}, "in_rev-vdW-DF2": {"mean_bonds_Å": {"relaxed_crystal": {"Ru–C": 2.188}, "gas": {"Ru–C": 2.185}}, "crystal": {"density_g_per_cm3": 1.673, "short_contacts_between_molecules_Å": {"C···H": 2.71, "H···H": 2.18, "C···C": 3.54, "Ru···C": 4.11}, "space_group": "P2_1/c", "hall_symbol": "-P 2ybc", "cell_Å_and_degrees": [10.179, 7.503, 19.27, 90.0, 119.266, 90.0], "fractional_sites": "Ru 0.1638 0.9568 0.4229; C 0.4971 0.7895 0.2156; C 0.5564 0.8642 0.1730; C 0.3003 0.9425 0.1156; C 0.3368 0.8376 0.1800; C 0.4360 0.9688 0.1055; C 0.2373 0.7822 0.2132; C 0.2709 0.8897 0.2885; C 0.2116 0.2405 0.4457; C 0.1185 0.1862 0.4789; C 0.3502 0.1425 0.4854; C 0.1992 0.0541 0.5386; C 0.3421 0.0267 0.5427; C 0.9616 0.8083 0.3398; C 0.0742 0.6860 0.3932; C 0.0215 0.9004 0.2961; C 0.2033 0.7024 0.3820; C 0.1716 0.8358 0.3220; H 0.5565 0.7035 0.2677; H 0.6716 0.8501 0.1837; H 0.1907 0.0026 0.0769; H 0.4167 0.9201 0.0469; H 0.4650 0.1118 0.1072; H 0.2538 0.6388 0.2284; H 0.1178 0.8003 0.1685; H 0.3902 0.8726 0.3337; H 0.2545 0.0326 0.2730; H 0.1820 0.3384 0.3987; H 0.0067 0.2366 0.4626; H 0.4455 0.1552 0.4748; H 0.1588 0.9870 0.5746; H 0.4285 0.9352 0.5833; H 0.8503 0.8267 0.3337; H 0.0635 0.5962 0.4346; H 0.9648 0.0034 0.2513; H 0.3079 0.6270 0.4129"}, "gas": {"Ru(C12H13)(C5H5)": {"search": "The learned potential OrbMol-v2 relaxed 56 shaken starts, with any groups turned, and no other isomer tried. DFT relaxed the shape that it has in the crystal's start, and the potential's lowest. The second ended lower, by 1.0 kJ/mol. One ring was then turned halfway to its next atom and it was relaxed again, which gained under 0.3 kJ/mol, if anything.", "ligand_atoms_at_bonding_distance": "Ru has 10 C", "dipole_D": 0.35, "structure_Å": "Ru 0.579 -0.910 0.715; C -1.882 2.313 -2.875; C -3.175 2.609 -2.613; C -1.920 2.756 -0.626; C -1.090 2.399 -1.638; C -3.315 2.921 -1.151; C 0.383 2.137 -1.558; C 0.838 0.788 -2.147; C 1.340 -1.483 2.683; C 2.281 -0.602 2.052; C 0.105 -0.771 2.844; C 1.628 0.656 1.827; C 0.282 0.551 2.314; C -0.912 -2.077 -0.370; C 0.388 -2.635 -0.605; C -0.915 -0.732 -0.870; C 1.184 -1.632 -1.250; C 0.386 -0.444 -1.417; H -1.473 2.049 -3.852; H -3.999 2.632 -3.325; H -1.637 2.893 0.417; H -4.032 2.240 -0.651; H -3.712 3.940 -0.983; H 0.709 2.198 -0.508; H 0.914 2.935 -2.111; H 0.497 0.722 -3.199; H 1.941 0.779 -2.185; H 1.531 -2.509 2.990; H 3.312 -0.841 1.802; H -0.804 -1.162 3.296; H 2.084 1.540 1.386; H -0.469 1.337 2.298; H -1.751 -2.584 0.100; H 0.711 -3.641 -0.346; H -1.756 -0.045 -0.846; H 2.218 -1.743 -1.573"}}}, "run_times": ["r²SCAN single point on a molecule, to choose its spin, in VASP (36 atoms): 89 s on 16 vCPUs (AMD EPYC).", "rev-vdW-DF2 relaxation of a crystal and its cell in VASP (144 atoms): 1,891 s on 16 vCPUs (Intel Xeon).", "single points on a crystal, up to r²SCAN+rVV10, in VASP (144 atoms): 422 s on 16 vCPUs (Intel Xeon).", "single points on a crystal, up to PBE0, in VASP (144 atoms): 1,629 s on 16 vCPUs (AMD EPYC).", "rev-vdW-DF2 single point on a molecule in its crystal's shape, in VASP (36 atoms): 123 s on 16 vCPUs (AMD EPYC).", "a search of a molecule's shapes, with the learned potential OrbMol-v2 (36 atoms): 230 s on 8 vCPUs (Intel Xeon).", "rev-vdW-DF2 relaxation of a molecule in VASP, 3 runs (36 atoms): 1,583 to 3,472 s each on 16 vCPUs (AMD EPYC, Intel Xeon).", "single points on a molecule, up to r²SCAN+rVV10, in VASP (36 atoms): 508 s on 16 vCPUs (Intel Xeon).", "single points on a molecule, up to PBE0, in VASP (36 atoms): 370 s on 16 vCPUs (AMD EPYC)."]}